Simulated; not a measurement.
{"formula": "Cs2AgSbCl6", "space_group": "Fm-3m", "property": "relaxed structure and ground state", "method": {"name": "rVV10", "program": "VASP 6.6.1", "in_general": "The crystal is relaxed with density functional theory in VASP, a plane-wave PAW code, using rVV10, a nonlocal van der Waals functional, with spin. DFT starts from a learned potential's guess (PET-MAD or PET-OMat) where that lies near the starting structure, and from the starting structure too where the guess goes far. A few collinear magnetic orders are tried wherever a moment survives, and the relaxation keeps the starting symmetry unless such an order lowers it. All this is at 0 K, for perfectly ordered crystals, without zero-point energy, spin–orbit coupling or a Hubbard U. VASP gives the energies, forces and stresses, and our own optimiser moves the atoms and the cell, with the stress corrected for the finite cutoff."}, "structure": {"cell": {"a": 10.724}, "sites": [["Cs", "8c", 0.25, 0.25, 0.25], ["Ag", "4a", 0, 0, 0], ["Sb", "4b", 0.5, 0.5, 0.5], ["Cl", "24e", 0.2507, 0, 0]], "relaxed_in": "rVV10", "starting_structure": "a measured one from the Crystallography Open Database", "before_relaxation": {"space_group": "Fm-3m", "cell": {"a": 10.664}, "sites": [["Cs", "8c", 0.25, 0.25, 0.25], ["Ag", "4a", 0, 0, 0], ["Sb", "4b", 0.5, 0.5, 0.5], ["Cl", "24e", 0.2537, 0, 0]]}}, "values": {"volume_Å3_per_atom": 30.84, "density_g_per_cm3": 3.81, "formation_energy_eV_per_atom": -1.501, "band_gap_eV": 1.28, "least_direct_gap_eV": 2.32, "magnetic_order": "none"}, "measured": ["Measured at 213 K: a = 10.664 Å (Tran et al., Materials Horizons, 2017; COD 1546185). The relaxed volume is 1.7% larger. In the measured cell, the relaxed fractional coordinates put every atom within 0.04 Å of its measured place."], "notes_on_the_results": {"notes": ["Relaxed Cs₂AgSbCl₆: space group Fm-3m, 10 atoms in the primitive cell, 30.84 Å³ per atom, 3.81 g/cm³", "Neighbours: Cs has 12 Cl at 3.79 Å [CsCl₁₂ cuboctahedron]. Ag has 6 Cl at 2.69 Å [AgCl₆ octahedron]. Sb has 6 Cl at 2.67 Å [SbCl₆ octahedron]. Cl has 1 Sb at 2.67 Å, 1 Ag at 2.69 Å (Sb–Cl–Ag 180°) and 4 Cs at 3.79 Å.", "Formation energy: −1.501 eV per atom, from bcc Cs (space group Im-3m), fcc Ag (space group Fm-3m), rhombohedral Sb (space group R-3m) and Cl₂ molecules.", "Magnetism: no moments survive from a start with parallel spins.", "Band gap (rVV10): 1.28 eV, indirect, from X to L. The least direct gap is 2.32 eV, at a point near k = (0.78, 0.44, 0.22). Here k is in the reciprocal axes of the conventional cell."]}, "run_times": {"this_calculation": ["VASP, rVV10 single point, 2 runs (10 atoms): 52 s (16 k-points, spin-polarised, light settings) and 63 s (4×4×4 k-mesh) on 16 vCPUs (Intel Xeon).", "The learned potential PET-OMat, finite-difference Hessian to precondition DFT's relaxation (10 atoms): 9 s on 4 vCPUs (Intel Xeon).", "VASP, rVV10 relaxation (10 atoms, 16 k-points, 3 steps): 98 s on 16 vCPUs (AMD EPYC).", "VASP, rVV10 single point with band energies (10 atoms, 3×3×3 k-mesh, bands at 34 k-points): 1.7 min on 16 vCPUs (AMD EPYC).", "Together these used 85 vCPU-minutes."]}}